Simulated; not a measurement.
{"material": "amorphous Al₅₀Ta₃₀Si₂₀ oxide", "family": "silicate, aluminate and oxynitride glasses", "design": {"Al": 50, "Mg": 0, "Sr": 0, "La": 0, "Y": 0, "Sc": 0, "Ta": 30, "Ti": 0, "nitrogen": 0}, "nominal_atomic_percent": {"Al": 17.24, "Ta": 10.35, "Si": 6.9, "O": 65.52}, "method": "A learned potential (a NEP fitted to r²SCAN) cooled 16 melts of about 399 atoms from 3370 K at 7 K/ps in LAMMPS. Anions were kept from pairing in the melts, and any percentage of N in the name is of the anions. The densities and neighbours are the potential's, at 300 K, over the 16 that stayed amorphous. The mean coordination counts the anions around a cation, which lie within 2.4 Å of Al, 2.1 Å of Si and 2.6 Å of Ta. The neighbours are counted in the same way. The rest are means over small cells, which the potential quenched faster. r²SCAN in the DFT code relaxed the atoms without spin, in a cell whose volume the potential had set, and HSE06 was run on the result. A gap lies between a cell's highest filled and lowest empty levels at Γ, so tail and defect states count. The formation energy is from the elements' crystals and O₂ and N₂ molecules, with no correction. The quench is many orders of magnitude faster than any real melt's, and the glass has no hydrogen or pores, so a deposited film may be denser or lighter. This composition may crystallise or unmix when it is really melted.", "check_against_measurements": {"summary": "This method's density was compared with 56 measurements on bulk silicate, aluminate and oxynitride glasses, of which 23 were new after the potential's last refit. It was 4% low on average and 11% low at worst, in the only glass with Ta, and a change between two glasses was off by 3.7% (root mean square). Only one glass had Ti, and every one with nitrogen also had Mg, Sr, Sc, Y or La. The number density is the same quantity over the known mean mass, so it has the same errors. No deposited film was compared, and nor was any gap, formation energy or coordination number.", "properties": {"density": {"bar": "met", "least_change_taken_as_resolved": "8%"}, "number density": {"bar": "met", "least_change_taken_as_resolved": "8%"}}}, "density_g_per_cm3": {"mean": 4.326, "standard_error": 0.019}, "atoms_per_nm3": {"mean": 72.812, "standard_error": 0.314}, "mean_coordination": {"mean": 4.592, "standard_error": 0.01}, "formation_energy_ev_per_atom": {"mean": -3.015, "standard_error": 0.005}, "r2scan_gap_ev": {"mean": 3.951, "standard_error": 0.069}, "hse06_gap_ev": {"mean": 5.124, "standard_error": 0.066}, "each_glass_density_g_per_cm3": [4.414, 4.399, 4.264, 4.433, 4.306, 4.335, 4.34, 4.223, 4.346, 4.226, 4.401, 4.395, 4.374, 4.274, 4.306, 4.186], "neighbours": {"Al": {"O": {"number": 4.379, "distance_angstrom": 1.814}}, "Si": {"O": {"number": 4.011, "distance_angstrom": 1.632}}, "Ta": {"O": {"number": 5.335, "distance_angstrom": 1.979}}}, "small_cells": {"asked": 6, "relaxed": 6, "with_hse06": 6, "whose_relaxation_ended_early": 0, "with_crystalline_order": 0}, "run_times": ["a learned potential's quench at 7 K/ps in LAMMPS, 4 melts to a run, 4 runs (398 to 400 atoms): 3,467 to 3,906 s each on 4 vCPUs (AMD EPYC).", "a learned potential's quench of 6 small cells in LAMMPS (81 atoms): 228 s on 4 vCPUs (AMD EPYC).", "r²SCAN relaxation, 6 runs (78 to 81 atoms): 26 to 47 s each on 16 vCPUs (AMD EPYC, Intel Xeon).", "r²SCAN single point, 6 runs (78 to 81 atoms): 5 to 17 s each on 16 vCPUs (AMD EPYC, Intel Xeon).", "HSE06 single point, 6 runs (78 to 81 atoms): 14 to 62 s each on 16 vCPUs (AMD EPYC, Intel Xeon)."]}